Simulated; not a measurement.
{"formula": "CrRh4AuGa2", "space_group": "P4/mmm", "property": "magnetocrystalline anisotropy and orbital moments", "method": {"name": "r²SCAN with spin–orbit coupling, in the projected form, by second variation, summed by tetrahedra", "program": "dft", "known_error": "On 20 ferromagnetic metals in our tests, given their measured structures and orders, it had the measured easy direction for 16 and the anisotropy constant within a factor of two for 10, but another order can reverse its sign. r²SCAN has no unique form for spins that can tilt. On 60 random magnets with small cells, in the DFT code but with smearing, older PAW data and coarser k-meshes, the spin–orbit part in its multicollinear form, which we trust less, differed from the projected form's by a median of 21%, and had the other sign for 6. In the projected form, second variation came within 10% of self-consistent runs for 56 of the 58 of those that had both."}, "notes": ["With so heavy an element, second variation can be a third off a self-consistent result.", "The anisotropy is for 0 K, and includes the dipolar energy. We haven't tested the orbital moments against measurements.", "The remaining notes are on the crystal's structure and ground state.", "r²SCAN puts the magnetic metals Cr, Fe and Co too low in energy beside many of their compounds, so one that has been made can seem unstable, most of all where that element is among its competing phases.", "r²SCAN can give a metal moments that are too large, or that the real one lacks, and can choose the wrong order."], "values": {"anisotropy_constant_MJ_per_m3": -0.84, "anisotropy_energy_meV_per_magnetic_atom": -0.59, "easy_plane_at_right_angles_to": "c", "direction_is_clear_of_the_k_point_error": true, "orbital_moments_μB": {"spins along c": {"Cr": -0.005, "Rh": 0.009}, "spins along a": {"Cr": 0.01, "Rh": 0.012}}}, "structure": {"cell": {"a": 4.027, "c": 6.957}, "sites": [["Cr", "1a", 0, 0, 0], ["Rh", "4i", 0, 0.5, 0.2314], ["Au", "1d", 0.5, 0.5, 0.5], ["Ga", "1b", 0, 0, 0.5], ["Ga", "1c", 0.5, 0.5, 0]], "relaxed_in": "r²SCAN", "starting_structure": "a calculated one from the Open Quantum Materials Database"}, "ground_state": {"method": "r²SCAN", "program": "dft", "energy_above_hull_meV_per_atom": 57, "magnetic_order": "antiferromagnetic"}, "notes_on_the_results": {"notes": ["In the calculated order, spins are parallel out to 5.69 Å, and opposed in all of the Cr–Cr pairs at 6.96 Å and in all at 8.04 Å. The real crystal's pattern can be another.", "Spin–orbit coupling is added to the collinear state by second variation. In r²SCAN the spin moments within atomic spheres are Cr ±2.45, Rh ±0.06 μB.", "The spins lie in the plane at right angles to c. Along c they cost 0.59 meV per magnetic atom more, so K = −0.84 MJ/m³, to within about 0.02 from the k-points and how they are summed.", "In meV per magnetic atom, the energy along a less that along c is made of −0.55 from spin–orbit coupling in second variation with smearing, −0.01 from removing the smearing and −0.03 from the dipolar fields between the atoms (without a sample's shape). Half the change in each element's spin–orbit energy is Cr +0.05, Rh −0.62, Au +0.05, Ga −0.04. That splits what two elements cause together equally between them, and would add up to the first part if second order were exact.", "Orbital moments are means over a site's atoms, projected on orthogonalised (Löwdin) atomic orbitals, in second variation, and positive where parallel to the atom's spin.", "The dipolar part is summed over the spin density of the run without spin–orbit coupling. It leaves out each atom's field on itself, taking an atom to be all the points that lie nearest to it.", "In its projected form, r²SCAN sees the spin density only along the direction that is being tested, so a tilt of the spins away from that direction has no exchange field.", "The finest k-mesh has 1,944 points. The directions' energies are summed on it by tetrahedra, which have no smearing but converge more slowly with the k-mesh. The density, the spin and orbital moments and the elements' shares have a Gaussian smearing of 0.1 eV. The PAW data and the cutoff, of 528 eV, are the defaults of the DFT code."]}, "run_times": {"this_property": ["r²SCAN single point (16 atoms, 243 k-points, spin-polarised): 40 s on 8 vCPUs (Intel Xeon).", "NumPy and SciPy, dipolar sum over the spin density: 9 s on 8 vCPUs (Intel Xeon).", "r²SCAN single point with force-theorem magnetic anisotropy, continued from the converged state (16 atoms, 243 k-points, 1,944-point k-mesh for the non-self-consistent bands, spin-polarised): 8.8 min on 8 vCPUs (Intel Xeon).", "Together these used 77 vCPU-minutes."]}}